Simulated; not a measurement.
{"property": "how strain changes a hop's barrier", "host": "SiGe ordered as zinc blende", "formula": "SiGe", "defect": "an interstitial Zn", "symbol": "Zn_i", "method": "Plane-wave PAW DFT, in a supercell of 256 sites with one k-point away from Γ, Gaussian smearing of 0.01 eV and no symmetry, at 0 K and without vibrations, dispersion or spin–orbit coupling. The starts are the lowest form and the highest saddle of the lowest path for long-range travel that a search with elastic bands had found in r²SCAN, without strain and with an older build. r²SCAN relaxed the atoms to 0.005 eV/Å without strain, and to 0.01 at each strain of the series. The saddle, to twice those forces, came from a minimum-mode search that tested its curvature and order once but not its ends, and was mostly followed by relaxations across that mode and our own Newton steps along it. HSE06 and PBEsol each moved the atoms again, without strain. Each method has its own lattice and elastic constants, and its cutoff's middle is 450 eV in r²SCAN, 390 eV in HSE06 and 390 eV in PBEsol. Each relaxed cell was searched for lower electronic states. A strained one starts from the unstrained structure and magnetic order, so another form may come lower under strain. Dipoles come from the stress less the perfect supercell's, averaged over the defect's own symmetry. Charged formation energies have Kumagai and Oba's correction, with r²SCAN's static permittivity and its slope in the strain. Their dipoles take the band edge's own slope, in place of the program's estimated offset. A barrier is a plain difference of energies.", "known_error": "This kind missed its check against measurements. The main methods missed five measured migration volumes, all small, by 93% of their mean size on average. Only one was in a host with a gap, germanium, where r²SCAN has the right sign but over twice the size. No saddle's anisotropy was checked. A migration volume can depend on the supercell's size, mostly in oxides and Ge. In r²SCAN a larger supercell changed 13 of 77 migration volumes by over 10% and 0.5 Å³, with a median of 19% among those. Ten of them were among the 32 in oxides, and two among the five in Ge.", "definitions": "Strain and stress are positive in tension. The conventional cell's a lies along x and its b in the plane of x and y, and tensors are listed as xx, yy, zz, yz, xz and xy. The elastic dipole is minus the formation energy's slope in the strain, with the atoms' chemical potentials fixed. The relaxation volume is that energy's slope in the pressure, where 1 Å³ is 6.24 meV/GPa. It's the crystal's change of volume at a fixed number of sites. An atom's listed neighbours are only its nearest, and may leave out bonds that are over about a tenth longer. A charged defect's values depend on where its electrons go, and have the Fermi level tied to the valence band's top unless they name the conduction band. Where a strain splits either edge, dipoles and slopes take its mean. The barrier is the saddle's energy over the lowest form's, which needn't lie beside it, and leaves out the defect's formation. The migration dipole is the saddle's less the mean over the lowest form's orientations, and a positive migration volume means that pressure raises the barrier. Under biaxial strain the crystal is a film on the named plane with a free face, and under uniaxial stress a bar along the named direction with free sides, both by linear elasticity. Slopes are for the printed orientation under each equivalent plane or direction. The series takes at each sign the one that lowers the energy most, as if the defect could turn, and does so for the form and the saddle separately, so it gives the easiest copy of this hop, which needn't be enough for long-range travel. The barrier's slopes hold only while a strain splits the lowest form's orientations by less than kT.", "notes": ["Another form lay within 0.15 eV of the lowest, and could fall below it under strain.", "This charge needn't be the stable one at a given Fermi level."], "host_crystal": {"space_group": "F-43m", "a_b_c_Å": {"r²SCAN": [5.547, 5.547, 5.547], "HSE06": [5.551, 5.551, 5.551], "PBEsol": [5.54, 5.54, 5.54]}, "volume_per_atom_Å3": {"r²SCAN": 21.33, "HSE06": 21.38, "PBEsol": 21.25}, "bulk_modulus_GPa": {"r²SCAN": 84, "HSE06": 85, "PBEsol": 81}, "elastic_constants_in_r²SCAN_GPa": {"C11": 149, "C12": 52, "C44": 77}, "band_gap_eV": {"r²SCAN": 0.77, "HSE06": 1.1, "PBEsol": 0.46}, "gap_under_pressure_meV_per_GPa": {"r²SCAN": -17.5, "HSE06": -17.6, "PBEsol": -19.4}}, "lowest_form": {"charge": 2, "net_spin_μB": 0, "structure_in_r²SCAN": {"point_group_within_0.04_Å": "-43m", "in_words": "One Zn lies between the sites, with 4 Si at 2.50 Å and 6 Ge at 2.83 Å.", "nearest_atoms_Å": ["Zn 0.00 0.00 0.00", "Si 1.44 -1.44 -1.44", "Si -1.44 1.44 -1.44", "Si -1.44 -1.44 1.44", "Si 1.44 1.44 1.44", "Ge 0.00 -2.83 0.00", "Ge 2.83 0.00 0.00", "Ge -2.83 0.00 0.00", "Ge 0.00 2.83 0.00", "Ge 0.00 0.00 2.83", "Ge 0.00 0.00 -2.83"]}, "Bader_charges_and_volumes_in_r²SCAN": "Zn +0.56 e and 12.6 Å³; the perfect host's Ge -0.35 e and 23.4 Å³; the perfect host's Si +0.35 e and 19.2 Å³", "elastic_dipole_eV": {"r²SCAN": [7.2, 7.2, 7.2, 0.0, 0.0, 0.0], "HSE06": [7.4, 7.4, 7.4, 0.0, 0.0, 0.0], "PBEsol": [6.9, 6.9, 6.9, 0.0, 0.0, 0.0]}, "relaxation_volume_Å3": {"r²SCAN": 13.7, "HSE06": 13.8, "PBEsol": 13.7}, "relaxation_volume_with_the_Fermi_level_at_the_conduction_band_Å3": {"r²SCAN": 8.0, "HSE06": 8.2, "PBEsol": 7.5}}, "saddle": {"charge": 2, "net_spin_μB": 0, "structure_in_r²SCAN": {"point_group_within_0.04_Å": "3m", "in_words": "One Zn lies between the sites, with 3 Ge at 2.45 Å and 3 Si at 2.46 Å.", "nearest_atoms_Å": ["Zn 0.00 0.00 0.00", "Ge -0.84 -0.84 -2.14", "Ge 2.14 -0.84 0.84", "Ge -0.84 2.14 0.84", "Si 0.63 0.63 2.29", "Si 0.63 -2.29 -0.63", "Si -2.29 0.63 -0.63"]}, "Bader_charges_and_volumes_in_r²SCAN": "Zn +0.42 e and 13.6 Å³", "elastic_dipole_eV": {"r²SCAN": [9.1, 9.1, 9.1, 0.5, 0.5, -0.5], "HSE06": [9.3, 9.3, 9.3, 0.7, 0.7, -0.7], "PBEsol": [8.7, 8.7, 8.7, 0.6, 0.6, -0.6]}, "relaxation_volume_Å3": {"r²SCAN": 17.3, "HSE06": 17.6, "PBEsol": 17.3}, "relaxation_volume_with_the_Fermi_level_at_the_conduction_band_Å3": {"r²SCAN": 11.7, "HSE06": 11.9, "PBEsol": 11.1}}, "hop": {"largest_moves_between_its_ends": "Zn by (-1.4, -1.4, 1.4) Å", "barrier_eV": {"r²SCAN": 0.32, "HSE06": 0.38, "PBEsol": 0.36}, "migration_dipole_eV": {"r²SCAN": [1.9, 1.9, 1.9, 0.5, 0.5, -0.5], "HSE06": [2.0, 2.0, 2.0, 0.7, 0.7, -0.7], "PBEsol": [1.8, 1.8, 1.8, 0.6, 0.6, -0.6]}, "migration_volume_Å3": {"r²SCAN": 3.7, "HSE06": 3.7, "PBEsol": 3.5}, "slopes_of_the_barrier": {"meV_per_%_of_biaxial_strain": {"(0 0 1), (0 1 0), (1 0 0)": {"r²SCAN": -25, "HSE06": -26, "PBEsol": -22}}, "meV_per_%_of_strain_under_uniaxial_stress": {"[1 1 0], [1 0 -1], [0 1 -1]": {"r²SCAN": -7, "HSE06": -5, "PBEsol": -4}, "[1 -1 0], [0 1 1], [1 0 1]": {"r²SCAN": -18, "HSE06": -19, "PBEsol": -17}}}, "classical_rates_with_an_assumed_prefactor_of_1e13_per_s": {"at_400_°C": {"log10_of_hops_per_s": {"r²SCAN": 10.6, "HSE06": 10.2, "PBEsol": 10.3}, "factor_at_1_GPa_of_pressure": {"r²SCAN": 0.67, "HSE06": 0.67, "PBEsol": 0.68}, "range_of_the_methods_in_decades": 0.4}, "at_1000_°C": "A method's barrier is under 3 kT, so such a rate doesn't apply."}}, "agreement_of_the_methods": "Each of the defect's volumes and slopes has 3 methods. Of the 7 that aren't close to zero, they agree on every sign, and their range is a median 7% of the largest size.", "series_in_r²SCAN": {"hydrostatic_pressure": {"volume_change_%": [-1.5, 0.0, 1.5], "pressure_GPa": [1.31, 0.0, -1.22], "lowest_form": {"mean_distance_from_Zn_to_its_4_nearest_Si_Å": [2.489, 2.498, 2.507]}, "saddle": {"mean_distance_from_Zn_to_its_3_nearest_Ge_Å": [2.439, 2.449, 2.458]}, "barrier_eV": [0.348, 0.319, 0.291]}, "biaxial_strain_on_(0 0 1)_unless_another_is_named": {"strain_%": [-2.0, -1.0, 0.0, 1.0, 2.0], "stress_GPa": [-3.53, -1.7, 0.0, 1.59, 3.07], "volume_change_per_unit_strain": 1.3, "lowest_form": {"mean_distance_from_Zn_to_its_4_nearest_Si_Å": [2.483, 2.49, 2.498, 2.506, 2.515]}, "saddle": {"mean_distance_from_Zn_to_its_3_nearest_Ge_Å": [2.437, 2.44, 2.449, 2.457, 2.462]}, "barrier_eV": [0.376, 0.346, 0.319, 0.296, 0.277]}, "uniaxial_stress_along_[1 1 0]_unless_another_is_named": {"strain_%": [-1.0, 0.0, 1.0], "stress_GPa": [-1.63, 0.0, 1.55], "volume_change_per_unit_strain": 0.63, "lowest_form": {"mean_distance_from_Zn_to_its_4_nearest_Si_Å": [2.495, 2.498, 2.502]}, "saddle": {"direction": ["[1 1 0]", null, "[1 -1 0]"], "mean_distance_from_Zn_to_its_3_nearest_Ge_Å": [2.447, 2.449, 2.456]}, "barrier_eV": [0.326, 0.319, 0.303]}}, "run_times": ["r²SCAN relaxation and search for lower states of the perfect supercell, in the DFT code (256 atoms): 131 s on 32 vCPUs (AMD EPYC).", "r²SCAN relaxation and search for lower states, in the DFT code (257 atoms): 443 s on 32 vCPUs (Intel Xeon).", "r²SCAN relaxations and searches for lower states under strain of the perfect supercell, in the DFT code, 4 runs (256 atoms): 213 to 426 s each on 32 vCPUs (AMD EPYC).", "r²SCAN relaxations and searches for lower states under strain, in the DFT code (257 atoms): 1,832 s on 32 vCPUs (Intel Xeon).", "r²SCAN saddle search and search for lower states, in the DFT code (257 atoms): 663 s on 32 vCPUs (AMD EPYC).", "r²SCAN saddle searches and searches for lower states under strain, in the DFT code (257 atoms): 1,468 s on 32 vCPUs (AMD EPYC).", "HSE06 relaxation and search for lower states of the perfect supercell, in the DFT code (256 atoms): 55 s on one H200.", "HSE06 relaxation and search for lower states, in the DFT code (257 atoms): 55 s on one H200.", "HSE06 saddle search and search for lower states, in the DFT code (257 atoms): 80 s on one H200.", "PBEsol relaxation and search for lower states of the perfect supercell, in the DFT code (256 atoms): 169 s on 16 vCPUs (AMD EPYC).", "PBEsol relaxation and search for lower states, in the DFT code (257 atoms): 207 s on 16 vCPUs (AMD EPYC).", "PBEsol saddle search and search for lower states, in the DFT code (257 atoms): 359 s on 16 vCPUs (AMD EPYC)."]}